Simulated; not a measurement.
{"formula": "CdSnP2", "space_group": "I-42d", "property": "relaxed structure and ground state", "method": {"name": "revPBE+D3", "program": "dft", "in_general": "The crystal is relaxed with density functional theory in a plane-wave PAW code, using revPBE+D3, with spin. That is revPBE, a GGA functional, with the D3(BJ) correction for dispersion forces. DFT starts from a learned potential's guess (PET-MAD or PET-OMat) where that lies near the starting structure, and from the starting structure too where the guess goes far. A few collinear magnetic orders are tried wherever a moment survives, and the relaxation keeps the starting symmetry unless such an order lowers it. All this is at 0 K, for perfectly ordered crystals, without zero-point energy, spin–orbit coupling or a Hubbard U."}, "structure": {"cell": {"a": 5.883, "c": 11.486}, "sites": [["Cd", "4a", 0, 0, 0], ["Sn", "4b", 0, 0, 0.5], ["P", "8d", 0.2554, 0.25, 0.125]], "relaxed_in": "revPBE+D3", "starting_structure": "a calculated one from the Materials Project", "before_relaxation": {"space_group": "I-42d", "cell": {"a": 5.931, "c": 11.618}, "sites": [["Cd", "4a", 0, 0, 0], ["Sn", "4b", 0, 0, 0.5], ["P", "8d", 0.2582, 0.25, 0.125]]}}, "values": {"volume_Å3_per_atom": 24.84, "density_g_per_cm3": 4.9, "formation_energy_eV_per_atom": -0.016, "band_gap_eV": 0.57, "least_direct_gap_eV": 0.57, "magnetic_order": "none"}, "notes_on_the_results": {"notes": ["Relaxed CdSnP₂: space group I-42d, 8 atoms in the primitive cell, 24.84 Å³ per atom, 4.90 g/cm³", "Neighbours: Cd has 4 P at 2.55 Å [CdP₄ tetrahedron]. Sn has 4 P at 2.51 Å [SnP₄ tetrahedron]. P has 2 Sn at 2.51 Å and 2 Cd at 2.55 Å.", "Formation energy: −0.016 eV per atom, from hcp Cd (space group P6_3/mmc), white Sn (space group I4_1/amd; revPBE+D3 puts this form 96 meV per atom lower than grey Sn) and black P (space group Cmce; measured enthalpies start from red P or else from white P, which lies higher).", "Magnetism: no moments survive from a start with parallel spins.", "Band gap (revPBE+D3): 0.57 eV, direct, at Γ."]}, "run_times": {"this_calculation": ["revPBE+D3 single point, 3 runs (8 atoms): from 4 s (200 k-points) to 9 s (75 k-points, spin-polarised) on 4 vCPUs (AMD EPYC), summing to 18 s.", "revPBE+D3 relaxation (8 atoms, 5×5×5 k-mesh, 4 steps): 17 s on 4 vCPUs (AMD EPYC).", "revPBE+D3 single point with band energies, 2 runs (8 atoms, 147 k-points): 4 s (bands at 3 k-points) and 14 s (bands at 70 k-points) on 4 vCPUs (AMD EPYC).", "s-dftd3, D3 dispersion energies at several volumes (8 atoms): 2 s on 4 vCPUs (AMD EPYC).", "Together these used 3.7 vCPU-minutes."]}}